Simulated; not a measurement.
{"formula": "Ba2AgTeO6", "space_group": "I4/m", "property": "surface energy and band edges", "of": {"face": "(1 1 2)", "termination": "O, with O at 0.13 Å and O at 1.15 Å beneath it as cut"}, "method": {"name": "r²SCAN on a slab, with HSE06 for the band edges that are marked so", "program": "dft", "known_error": "Magnets with a gap are untested, and on ten faces of other crystals ionisation energies were on average 0.8 eV too low in r²SCAN and 0.4 eV off in HSE06, and up to 1.7 and 1.1 too low."}, "notes": ["The slab was started in the crystal's magnetic order, and no other was tried at the face.", "The moments are sizes, for each element's outermost atoms, however deep those lie. Each is within a sphere whose radius is about 0.4 of its atom's shortest bond, so a change in that bond at the face changes the value by that alone.", "The cut parts a slightly buckled plane of atoms, and a face that ends in the whole plane can have very different values.", "The cut breaks 24.5 Ba–O (2.79 to 3.28 Å) and 8.2 Ag–O (2.17 to 2.56 Å) bonds per nm², for the two new faces together.", "The slab's atoms weren't shaken in DFT, so any distortion that orders the orbitals at the face may have been missed. In our tests with a U on six faces whose ions have a choice of orbitals, shaking lowered two surface energies, by 12 and 23%.", "The slab is bare and stoichiometric. A learned potential (PET-OMat) chose its cut and starting positions, from which r²SCAN relaxed it, with its middle held. A reconstruction may have been missed.", "The values leave out spin–orbit coupling.", "The remaining notes are on the crystal's structure and ground state.", "r²SCAN can choose the wrong magnetic order, or give one to a crystal that really has none."], "caution": "The crystal's structure or ground state is in some doubt; see the notes after the results.", "values": {"surface_energy_J_per_m2": 0.85, "ionisation_energy_eV": 6.16, "electron_affinity_eV": 5.72, "ionisation_energy_hse06_eV": 7.01, "electron_affinity_hse06_eV": 5.49, "gap_at_face_eV": 0.44, "tensile_surface_stress_averaged_over_directions_N_per_m": 0.5, "outer_atoms_move_out_from_slab_middle_A": {"O": -0.12}, "moment_within_spheres_of_topmost_atoms_μB": {"Ag": 0.01}, "their_moment_within_spheres_in_the_crystal_μB": {"Ag": 0.41}}, "structure": {"cell": {"a": 5.741, "c": 8.952}, "sites": [["Ag", "2a", 0, 0, 0], ["Ba", "4d", 0, 0.5, 0.25], ["Te", "2b", 0, 0, 0.5], ["O", "4e", 0, 0, 0.2858], ["O", "8h", 0.2197, 0.3081, 0]], "relaxed_in": "r²SCAN", "starting_structure": "a calculated one, made by putting other elements into a structure from the Materials Project or the Crystallography Open Database and relaxing it with the learned potential PET-OMat", "slab": {"atoms": 120, "thickness_A": 18.0, "surface_cell": {"a": 10.11, "b": 10.12, "gamma": 73.4}}}, "ground_state": {"method": "r²SCAN", "program": "dft", "energy_above_hull_meV_per_atom": 0, "magnetic_order": "antiferromagnetic"}, "notes_on_the_results": {"notes": ["The remaining notes are on the crystal's structure and ground state.", "Without a U, the gap in r²SCAN of a compound with moments on an open d shell can be several times too narrow."]}, "run_times": {"this_property": ["The learned potential PET-OMat, first guess at the structure, which DFT may not use (20 atoms): 9 s on 4 vCPUs (AMD EPYC).", "The learned potential PET-OMat, screening and relaxations of candidate slabs, 4 runs: from 1.7 min (at most 96 atoms, 1 face) to 9.3 min (at most 96 atoms, 11 faces) on 16 vCPUs (AMD EPYC), summing to 17 min.", "r²SCAN relaxation in a fixed cell, 11 runs (spin-polarised, cell with vacuum): from 71 s (60 atoms, 8 k-points, 6 steps) to 9.2 min (120 atoms, 28 k-points, 5 steps) on 16 vCPUs (AMD EPYC), summing to 50 min.", "r²SCAN single point, 18 runs: from 13 s (20 atoms, 108 k-points) to 18 min (120 atoms, 60 k-points, spin-polarised, cell with vacuum) on 16 vCPUs (AMD EPYC), summing to 60 min.", "r²SCAN single point with band energies, 4 runs (spin-polarised): from 8 s (20 atoms, 24 k-points, bands at 1 k-point) to 5.5 min (120 atoms, 9 k-points, bands at 14 k-points, cell with vacuum) on 16 vCPUs (AMD EPYC), summing to 10 min.", "HSE06 single point with band energies (20 atoms, 24 k-points, bands at 7 k-points, spin-polarised): 51 s on 16 vCPUs (AMD EPYC).", "HSE06 single point, 4 runs (cell with vacuum): from 2.7 min (80 atoms, 4 k-points) to 24 min (80 atoms, 8 k-points, spin-polarised) on 16 vCPUs (AMD EPYC), summing to 43 min.", "Together these used 48 vCPU-hours.", "These runs were for 4 cuts of its faces together."]}}